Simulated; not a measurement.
{"formula": "Sr2Fe2Ge2N", "space_group": "C2/m", "property": "Bader charges", "method": {"name": "r²SCAN, with Bader's analysis of the density", "program": "our DFT code", "known_error": "In our tests on over 100 crystals, our DFT code's and VASP's mean charges of an element differed by 0.01 e in the median, and by about 0.3 e at most, in perchlorates, where our DFT code's match a calculation with all the electrons."}, "notes": ["A Bader charge is not an oxidation state: in a salt it's usually smaller, and in an alloy it also counts how the atoms share the space.", "Our own script averages the atoms' charges, and gives any maximum of the density on a bond between two like atoms of a non-metal or metalloid to those atoms.", "Electrons between the atoms, as in an electride, count as an atom's unless the density has a maximum there.", "The remaining notes are on the crystal's structure and ground state.", "r²SCAN can give a metal moments that are too large, or that the real one lacks, and can choose the wrong order."], "values": {"mean_charges_e": {"Sr": 1.39, "Fe": 0.42, "Ge": -1.06, "N": -1.52}, "mean_basin_volumes_Å3": {"Sr": 18.6, "Fe": 14.4, "Ge": 27.9, "N": 15.2}}, "structure": {"cell": {"a": 11.387, "b": 4.14, "c": 7.294, "beta": 127.18}, "sites": [["Sr", "4i", 0.4434, 0, 0.7068], ["Fe", "4i", 0.1846, 0, 0.0787], ["Ge", "4i", 0.177, 0, 0.7368], ["N", "2a", 0, 0, 0]], "relaxed_in": "r²SCAN", "starting_structure": "a calculated one, made by putting other elements into a structure from the Materials Project or the Crystallography Open Database and relaxing it with the learned potential PET-OMat"}, "ground_state": {"method": "r²SCAN", "program": "our DFT code", "energy_above_hull_meV_per_atom": 0, "magnetic_order": "antiferromagnetic"}, "run_times": {"this_property": ["Our DFT code, r²SCAN single point with Bader charges (14 atoms, 384 k-points, spin-polarised): 54 s on 16 vCPUs (AMD EPYC)."]}}